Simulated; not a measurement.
{"title": "A matched pair for the selective deposition of In₂O₃: InCp, with aniline as the inhibitor, on Mo(110) and on HfO₂", "precursor": "InCp [(cyclopentadienyl)indium]", "inhibitor": "aniline", "co-reactant": "H₂O [water]", "series": ["Selective deposition: each precursor, after aniline, on two surfaces. The first is bare Mo(110), and the second is amorphous HfO₂ with 6.7 OH per nm²"], "method": "Plane-wave PAW DFT, on periodic slabs. Learned potentials quenched any glass and proposed the poses and paths, and r²SCAN+rVV10 refined the lowest, so it gives the structures, bond lengths and charges. The other functionals' energies are single points on those structures, with hybrids only where the slab has a gap. A lower pose or path may exist, and only a few sorts of first reaction were searched. On a layer those were up to three sorts at what is left of the surface, and one attack on the inhibitor.", "known_errors": "Such calculations failed our test of whether they predict a measured selectivity. A kinetic rule, which we fixed beforehand, turned their energies into a call of growth on one surface, on the other, or with no selectivity. It was right for 22 of 50 published cases (44%), where always saying “no selectivity” is right for 25. Of the 25 selective cases it got 6 and had 3 backwards, and it called 9 of the other 25 selective. Where all the functionals agreed it was right for 19 of 38. On 24 further cases it got 11, as does that same guess. This tests the slabs, the energies and that rule together, and says nothing of any one energy's accuracy. The simpler comparisons of rates that are given here weren't tested themselves, and neither they nor the methods' agreement should be read as a forecast of whether or where a film grows. Each surface is one small, ideal patch, which is taken to stay as it is. A rate is that of the most reactive site that was found, however scarce, so a face with few such sites can seem as reactive as one with many. Steps, grain boundaries, dirt, later reactions, the precursor's decomposition in the gas and the growth of nuclei are left out, so a ratio of first steps' rates isn't a film's selectivity. This method's transition states missed our check against measurements: r²SCAN+rVV10 put 18 of 19, mostly of small molecules on silicon and metals, lower against the gas than experiments do, and was off by 0.38 eV on average (76% of their mean size, or 3.7 decades in a rate at 250 °C), and rev-vdW-DF2 by 0.30 eV (59%). A second check judged r²SCAN+rVV10's mean errors by pass marks that we fixed beforehand. Its measurements are mostly of small molecules, and its desorptions mostly of weakly bound ones, near 200 K. The 55 free-energy barriers to desorption from metals were 22% off, mostly too high, which passes, but is no better than guessing one value for all (rev-vdW-DF2 was 30% off, mostly too low, and misses). Without Au and Ag r²SCAN+rVV10's error is 32%, which would miss. The 31 on bare oxides and graphite were 18% off, which passes (rev-vdW-DF2 was 29% off, and misses). The 20 prefactors of desorption were 1.5 decades off, mostly too high, which only just passes, but is no better than guessing one value for all. The 16 free-energy barriers to a first reaction on metals were 26% off, mostly too low, which misses (rev-vdW-DF2 was 26% off, mostly too low, and misses). The 14 free-energy barriers to a layer's decomposition on metals were 51% off, mostly too high, which misses, and is no better than guessing one value for all (rev-vdW-DF2 was 50% off, and misses). The worst was four times too high, in a perfect layer that left its fragments no free site, and 3 more layers gave no value. The 10 chances that a precursor reacts at a collision were 4.2 decades off, too high in 8, which misses, and is no better than guessing one value for all (rev-vdW-DF2 was 4.0 decades off, too high in 8, and misses). About half of those references are our estimates from the dose that saturates a face, whereas the calculation is for its best site. The 12 chances that H₂ or CH₄ reacts at a collision with a metal were 1.6 decades off, too high in 12, which passes (rev-vdW-DF2 was 1.0 decades off, too high in 10, and passes). The 43 full layers' densities were 27% off, which misses. On metals the outcome was right for 42 of 43 molecules that react on heating, and 18 of 27 that leave whole, which misses. Another 5 of its slowest cases hadn't ended. No rate was checked for a precursor of Mo, Ru or Hf, on a native oxide, or for any precursor on a layer.", "definitions": "Energies are electronic ones, in eV, with no zero-point term. A binding energy, a top and a reaction energy count from the surface and the molecule apart, and are negative where they lie lower. A reaction's top is its highest saddle, or what stands in for one, and its products may lie higher still. Its barrier is that top above the whole molecule's bound state, as it's given. No barrier was searched between that state and the gas or a path's start, so the desorption barrier is taken as the binding's size. A reaction's values are those of the site where its path was followed, and its product may lie lower at another. A table of the fastest reaction's rates takes each method's own fastest at each temperature. But on a layer each reaction's way in from the gas was followed too, and gives the top where it's the harder step. A layer's loss counts from the intact layer, with any co-reactant apart. It's that of one of the better-held molecules, so a weaker one may go sooner, and the last ones later. A method that has no value for it is given r²SCAN+rVV10's in the fates. Those and the uptakes are a freshly dosed layer's, before any co-reactant. A star marks what is bound to the surface, and ·H a molecule or ligand that has taken up a hydrogen.", "rates": {"about": "Rates are by transition-state theory, from each named method's energies on r²SCAN+rVV10's structures, with a value for each temperature. The spread is the range of the methods' logarithms. rev-vdW-DF2 and optB88-vdW are close kin, so their agreement shows little. Gases are ideal, with their translation, rigid rotation, symmetry number and spin. Calculated vibrations are r²SCAN+rVV10's harmonic ones, of the whole molecule and of the surface's light atoms that it engages. A small imaginary one counts as real, and any under 50 cm⁻¹ is raised to that. Estimated vibrations come from a rule of ours, which turns a gas's rigid motions into soft vibrations and is fitted to calculated ones, so their prefactors are only typical ones. On 919 calculated states, most of them outside that fit, it misses the free energy's thermal part by 12% on average (about 13-fold in a rate at 280 °C), and by far more with bulky ligands, so it's shifted to match a like calculated state where there is one. For a bulky precursor that is bonded or reacting on an insulator's layer, that shift instead comes from fits of ours to how tightly its structure is held, made on about 4,000 calculated states. With each face left out in turn, they miss those states' thermal part by 5% on average (about threefold in a rate at 250 °C). They're less sure in the most crowded states, and at a top that is no saddle. On a conductor's layer the same fits are used, and are less sure, since they were made on insulators. They're corrected there by half of their mean miss on the clean face, for that precursor or else for others. Every site is taken to cover 0.2 nm², to match the calculated one, to ignore its neighbours and to trap each molecule that strikes it while it's empty. Desorption follows from that by detailed balance. “At once” marks a constant over kT/h, about 10¹³ s⁻¹, where this theory fails and no spread is given. A reaction's rate is how fast an unreacted site is converted for good, if that were its only reaction. A product can fall back until its by-product leaves, or until a further step uses it up, which is assumed to take a second. Only the time that a site spends unreacted is counted, so a rate can exceed that step's. A layer's group that leaves as a molecule counts as lost only once it's in the gas. An H atom that splits off an arriving molecule on a metal is assumed not to return. The rate includes the wait for a molecule, so it can't exceed the collisions, and methods that all reach that limit may still differ on the barrier. Tunnelling, other conformers and a weakly bound molecule's free gliding are left out, so the spread isn't the whole error. These are single steps on an ideal face, and not rates of growth.", "celsius": [150, 250, 350], "pressures_Pa": {"precursor": 10, "inhibitor": 100, "co-reactant": 100}}, "surfaces": {"Mo(110)": {"is": "bare Mo(110)", "work_function_eV": {"r²SCAN+rVV10": 4.74}}, "HfO₂": {"is": "amorphous HfO₂ with 6.7 OH per nm²", "note": "This is one patch of 1.2 nm² of one glass, whose sites differ from each other and from other patches'.", "slab's_band_edges_from_the_vacuum_eV": {"r²SCAN+rVV10": {"highest_filled": -5.69, "lowest_empty": -1.4}, "HSE06-D3(BJ)": {"highest_filled": -6.39, "lowest_empty": -1.07}}}}, "precursor_on_the_clean_surfaces": {"Mo(110)": {"cell": "1.12 nm², 64 atoms before the gas, 3×3 k-points and 510 eV", "doubts": ["Some of these results are doubtful; see the notes after them."], "whole_molecule": {"held_by": "4 bonds between its In and the face's Mo, 5 bonds between its C and the face's Mo and 1 bond between its H and the face's Mo", "shortest_distances_Å": {"its In to the face's Mo": 2.8, "its C to the face's Mo": 2.32, "its H to the face's Mo": 2.01}, "its_most_stretched_bond": "In–C, by 48%", "bader_charge_of_the_bound_molecule_e": -0.6, "binding_energy_eV": {"r²SCAN+rVV10": -2.71, "rev-vdW-DF2": -2.35, "optB88-vdW": -2.24, "spread": "0.47 eV (17%)"}, "vibrations": "calculated", "desorption": {"log10_prefactor_per_second_at_250_C": 17.1, "log10_rate_constant_per_second": {"r²SCAN+rVV10": [-15.2, -9.0, -4.8], "rev-vdW-DF2": [-10.8, -5.5, -1.8], "optB88-vdW": [-9.6, -4.4, -1.0], "spread": [5.6, 4.6, 3.8]}}}, "fastest_reaction_by_r²SCAN+rVV10_at_250_C": {"equation": "InCp → In* + C₅H₅*", "doubts": ["Some of these results are doubtful; see the notes after them."], "sort": "scission of its In–C₅H₅ bond", "lengths_at_its_top_Å": {"In–C, parting": 2.79}, "bader_charge_of_the_gas's_atoms_at_its_end_e": -1.04, "barrier_eV": {"r²SCAN+rVV10": 0.13, "rev-vdW-DF2": 0.05, "optB88-vdW": 0.02, "spread": "0.11 eV (85%)"}, "top_eV": {"r²SCAN+rVV10": -2.59, "rev-vdW-DF2": -2.3, "optB88-vdW": -2.23, "spread": "0.36 eV (14%)"}, "reaction_energy_eV": {"r²SCAN+rVV10": -3.97, "rev-vdW-DF2": -3.58, "optB88-vdW": -3.4, "spread": "0.57 eV (14%)"}, "vibrations": "calculated", "log10_prefactor_per_second_at_250_C": 12.8, "notes_on_the_results": {"doubts": ["One of its bonds parts where no saddle was located, so its saddle is that of another stage."]}}, "log10_rate_of_the_fastest_reaction_per_site_per_second": {"r²SCAN+rVV10": [4.3, 4.2, 4.2], "rev-vdW-DF2": [4.3, 4.2, 4.2], "optB88-vdW": [4.3, 4.2, 4.2], "spread": [0.0, 0.0, 0.0]}, "other_reactions": [{"equation": "InCp → C₅H₄In* + H*, by C–H scission", "r²SCAN+rVV10": {"top_eV": -2.38, "reaction_energy_eV": -3.44}}], "notes_on_the_results": {"doubts": ["The bound molecule has a bond far longer than in the gas (In–C, by 48%), so it's only loosely called whole. Its binding, and the barriers that count from it, are those of a molecule that has already opened or partly come apart."]}}, "HfO₂": {"cell": "1.19 nm², 105 atoms before the gas, 1×1 k-points and 540 eV", "whole_molecule": {"held_by": "no bond or hydrogen bond, going by distances", "shortest_distances_Å": {"its In to the face's Hf": 3.91}, "its_most_stretched_bond": "In–C, by 5%", "bader_charge_of_the_bound_molecule_e": 0.03, "binding_energy_eV": {"r²SCAN+rVV10": -0.86, "rev-vdW-DF2": -0.71, "optB88-vdW": -0.94, "HSE06-D3(BJ)": -1.03, "ωB97M-V": -0.96, "spread": "0.32 eV (37%)"}, "vibrations": "calculated", "desorption": {"log10_prefactor_per_second_at_250_C": 15.9, "log10_rate_constant_per_second": {"r²SCAN+rVV10": [6.9, 8.7, 9.8], "rev-vdW-DF2": [8.7, 10.1, 11.0], "optB88-vdW": [6.0, 7.9, 9.2], "HSE06-D3(BJ)": [4.9, 7.0, 8.5], "ωB97M-V": [5.8, 7.7, 9.0], "spread": [3.8, 3.1, 2.5]}}}, "fastest_reaction_by_r²SCAN+rVV10_at_250_C": {"equation": "O–H* + InCp → O–In* + CpH", "sort": "exchange of its C₅H₅ with the face's O–H", "lengths_at_its_top_Å": {"O–H, parting": 1.24, "H–C, forming": 1.39, "In–O, forming": 2.46}, "barrier_eV": {"r²SCAN+rVV10": 0.76, "rev-vdW-DF2": 0.71, "optB88-vdW": 0.8, "HSE06-D3(BJ)": 0.94, "ωB97M-V": 1.12, "spread": "0.41 eV (54%)"}, "top_eV": {"r²SCAN+rVV10": -0.1, "rev-vdW-DF2": 0.0, "optB88-vdW": -0.14, "HSE06-D3(BJ)": -0.08, "ωB97M-V": 0.16, "spread": "0.30 eV (300%)"}, "reaction_energy_with_the_by_product_in_the_gas_eV": {"r²SCAN+rVV10": -0.19, "rev-vdW-DF2": -0.13, "optB88-vdW": -0.25, "HSE06-D3(BJ)": -0.17, "ωB97M-V": -0.21, "spread": "0.12 eV (63%)"}, "desorption_barrier_of_the_by_product_eV": {"r²SCAN+rVV10": 0.48, "rev-vdW-DF2": 0.4, "optB88-vdW": 0.49, "HSE06-D3(BJ)": 0.52, "ωB97M-V": 0.47, "spread": "0.12 eV (25%)"}, "vibrations": "calculated", "log10_prefactor_per_second_at_250_C": 11.9}, "log10_rate_of_the_fastest_reaction_per_site_per_second": {"r²SCAN+rVV10": [1.9], "rev-vdW-DF2": [0.7, 0.5, 0.5], "optB88-vdW": [2.3, 1.9, 1.6], "HSE06-D3(BJ)": [1.6, 1.1], "ωB97M-V": [-1.0, -0.8]}, "other_reactions": [{"equation": "InCp → In* + C₅H₅*", "r²SCAN+rVV10": {"top_eV": -0.2, "reaction_energy_eV": -0.36}, "notes_on_the_results": {"doubts": ["At 250 °C its product mostly falls back."]}}]}}, "inhibitor_on_the_clean_surfaces": {"Mo(110)": {"cell": "1.12 nm², 64 atoms before the gas, 3×3 k-points and 510 eV", "whole_molecule": {"held_by": "10 bonds between its C and the face's Mo and 1 bond between its N and the face's Mo", "shortest_distances_Å": {"its C to the face's Mo": 2.2, "its N to the face's Mo": 2.3}, "its_most_stretched_bond": "C–C, by 5%", "bader_charge_of_the_bound_molecule_e": -0.97, "binding_energy_eV": {"r²SCAN+rVV10": -3.47, "rev-vdW-DF2": -3.16, "optB88-vdW": -2.94, "spread": "0.53 eV (15%)"}, "vibrations": "calculated", "desorption": {"log10_prefactor_per_second_at_250_C": 19.2, "log10_rate_constant_per_second": {"r²SCAN+rVV10": [-22.3, -14.3, -9.0], "rev-vdW-DF2": [-18.6, -11.3, -6.4], "optB88-vdW": [-16.0, -9.2, -4.7], "spread": [6.3, 5.1, 4.3]}}}, "fastest_reaction_by_r²SCAN+rVV10_at_250_C": {"equation": "aniline → NHPh* + H*, by N–H scission", "doubts": ["Some of these results are doubtful; see the notes after them."], "sort": "scission of its N–H bond", "lengths_at_its_top_Å": {"N–H, parting": 1.4}, "bader_charge_of_the_gas's_atoms_at_its_end_e": -1.69, "barrier_eV": {"r²SCAN+rVV10": 0.92, "rev-vdW-DF2": 0.9, "optB88-vdW": 0.92, "spread": "0.02 eV (2%)"}, "top_eV": {"r²SCAN+rVV10": -2.55, "rev-vdW-DF2": -2.26, "optB88-vdW": -2.02, "spread": "0.53 eV (21%)"}, "reaction_energy_eV": {"r²SCAN+rVV10": -3.72, "rev-vdW-DF2": -3.34, "optB88-vdW": -3.16, "spread": "0.56 eV (15%)"}, "vibrations": "calculated", "log10_prefactor_per_second_at_250_C": 13.4, "notes_on_the_results": {"doubts": ["By r²SCAN+rVV10 at 250 °C its H could return within a second, so its rate holds only if that H is carried off.", "Its reaction energy is that of a lower form of the product, to which no way was calculated."]}}, "log10_rate_of_the_fastest_reaction_per_site_per_second": {"r²SCAN+rVV10": [4.4, 5.3, 5.3], "rev-vdW-DF2": [4.6, 5.3, 5.3], "optB88-vdW": [4.4, 5.3, 5.3], "spread": [0.2, 0.0, 0.0]}, "other_reactions": [{"equation": "aniline → C₆H₆N* + H*, by C–H scission", "r²SCAN+rVV10": {"top_eV": -2.53, "reaction_energy_eV": -3.48}}]}, "HfO₂": {"cell": "1.19 nm², 105 atoms before the gas, 1×1 k-points and 540 eV", "whole_molecule": {"held_by": "1 bond between its N and the face's Hf and 1 hydrogen bond between its H and the face's O", "shortest_distances_Å": {"its N to the face's Hf": 2.45, "its H to the face's O": 1.93}, "bader_charge_of_the_bound_molecule_e": 0.05, "binding_energy_eV": {"r²SCAN+rVV10": -1.4, "rev-vdW-DF2": -1.18, "optB88-vdW": -1.42, "HSE06-D3(BJ)": -1.54}, "vibrations": "calculated", "desorption": {"log10_prefactor_per_second_at_250_C": 18.3, "log10_rate_constant_per_second": {"r²SCAN+rVV10": [3.1, 6.0, 8.0], "rev-vdW-DF2": [5.7, 8.1, 9.7], "optB88-vdW": [2.8, 5.8, 7.8], "HSE06-D3(BJ)": [1.4, 4.7, 6.9], "ωB97M-V": [1.9, 5.1, 7.2], "spread": [4.3, 3.4, 2.8]}}}, "fastest_reaction_by_r²SCAN+rVV10_at_250_C": {"equation": "OH* + aniline → NHPh* + H₂O", "sort": "condensation of its N–H with the face's O–H group", "lengths_at_its_top_Å": {"N–H, parting": 1.44, "H–O, forming": 1.11, "Hf–N, forming": 2.28}, "barrier_eV": {"r²SCAN+rVV10": 1.07, "rev-vdW-DF2": 1.0, "optB88-vdW": 1.08, "HSE06-D3(BJ)": 1.08, "ωB97M-V": 1.2, "spread": "0.20 eV (19%)"}, "top_eV": {"r²SCAN+rVV10": -0.33, "rev-vdW-DF2": -0.18, "optB88-vdW": -0.34, "HSE06-D3(BJ)": -0.45, "ωB97M-V": -0.29, "spread": "0.27 eV (82%)"}, "reaction_energy_with_the_by_product_in_the_gas_eV": {"r²SCAN+rVV10": 0.28, "rev-vdW-DF2": 0.39, "optB88-vdW": 0.29, "HSE06-D3(BJ)": 0.1, "ωB97M-V": 0.25, "spread": "0.29 eV (104%)"}, "desorption_barrier_of_the_by_product_eV": {"r²SCAN+rVV10": 0.63, "rev-vdW-DF2": 0.58, "optB88-vdW": 0.65, "HSE06-D3(BJ)": 0.58, "ωB97M-V": 0.6, "spread": "0.07 eV (11%)"}, "vibrations": "calculated", "log10_prefactor_per_second_at_250_C": 13.2}, "log10_rate_of_the_fastest_reaction_per_site_per_second": {"rev-vdW-DF2": [-0.7, 0.3, 0.8], "optB88-vdW": [-1.9, 1.1], "HSE06-D3(BJ)": [-0.9, 2.4, 3.2], "ωB97M-V": [-2.3, 1.2, 2.0]}, "other_reactions": [{"equation": "aniline → aniline*, which only swaps a proton with the face", "doubts": ["Some of these results are doubtful; see the notes after them."], "r²SCAN+rVV10": {"top_eV": -0.26, "reaction_energy_eV": -1.37}, "notes_on_the_results": {"doubts": ["At 250 °C its product mostly falls back.", "Its saddle is very loose, or another motion's.", "Bonds other than its own changed too, and the energies include that.", "Its product is the whole molecule again, so its energy is no scission's, and its rate is only that of the swap."]}}]}}, "inhibitor_layers": {"Mo(110)": {"form": "a layer of C₆H₆N from aniline, held by N–Mo and C–Mo bonds (aniline → C₆H₆N* + ½ H₂)", "molecules_in_the_cell": 4, "molecules_per_nm2": 2.6, "height_Å": 2.8, "bonds_to_the_face": {"N–Mo": {"for_each_molecule": 2.2, "mean_Å": 2.29}, "C–Mo": {"for_each_molecule": 9.5, "mean_Å": 2.43}}, "share_of_the_face_hidden_from_above": 0.93, "widest_opening_from_above_Å": 1.1, "widest_opening_with_one_missing_Å": 4.7, "energy_of_adding_the_first_eV": {"r²SCAN+rVV10": -3.3, "rev-vdW-DF2": -3.06, "optB88-vdW": -2.84, "spread": "0.46 eV (14%)"}, "loss_by_H₂O": {"equation": "C₆H₆N* + H₂O → aniline + OH*", "doubts": ["Some of these results are doubtful; see the notes after them."], "top_eV": {"r²SCAN+rVV10": 0.91, "rev-vdW-DF2": 1.06, "optB88-vdW": 1.07, "spread": "0.16 eV (18%)"}, "note": "In r²SCAN+rVV10 its top is crossed far faster than this, and the rate is set by the escape of what leaves.", "reaction_energy_with_the_by_product_adsorbed_eV": {"r²SCAN+rVV10": 0.42, "rev-vdW-DF2": 0.57, "optB88-vdW": 0.59, "spread": "0.17 eV (40%)"}, "reaction_energy_with_the_by_product_in_the_gas_eV": {"r²SCAN+rVV10": 2.07, "rev-vdW-DF2": 1.86, "optB88-vdW": 1.59, "spread": "0.48 eV (23%)"}, "the_same_with_the_product_settled_to_a_lower_form_which_the_rates_do_not_use_eV": {"r²SCAN+rVV10": 1.45, "rev-vdW-DF2": 1.27, "optB88-vdW": 1.01, "spread": "0.44 eV (30%)"}, "vibrations": "calculated", "notes_on_the_results": {"doubts": ["The layer is crowded, in that its weakest molecule gains 0.5 eV less than a lone one in r²SCAN+rVV10. Any one molecule's loss can relieve that, so a fast loss may only thin the layer."]}}}, "HfO₂": {"form": "a layer of C₆H₆N from aniline, held by N–Hf bonds, in place of some of the face's OH (aniline + OH* → C₆H₆N* + H₂O)", "molecules_in_the_cell": 5, "molecules_per_nm2": 4.2, "height_Å": 4.2, "bonds_to_the_face": {"N–Hf": {"for_each_molecule": 1.6, "mean_Å": 2.26}}, "share_of_the_face_hidden_from_above": 0.95, "widest_opening_from_above_Å": 1.2, "widest_opening_with_one_missing_Å": 2.3, "face's_protons_left_in_the_cell": {"O–H": 3}, "energy_of_adding_the_first_eV": {"r²SCAN+rVV10": 0.23, "rev-vdW-DF2": 0.34, "optB88-vdW": 0.24, "HSE06-D3(BJ)": 0.04, "ωB97M-V": 0.19, "spread": "0.30 eV (130%)"}, "loss_by_heat": {"equation": "C₆H₆N* + H* → aniline", "doubts": ["Some of these results are doubtful; see the notes after them."], "top_eV": {"r²SCAN+rVV10": 0.67, "rev-vdW-DF2": 0.63, "optB88-vdW": 0.62, "HSE06-D3(BJ)": 0.66, "ωB97M-V": 0.67, "spread": "0.05 eV (7%)"}, "reaction_energy_with_the_by_product_in_the_gas_eV": {"r²SCAN+rVV10": 1.11, "rev-vdW-DF2": 0.84, "optB88-vdW": 1.06, "HSE06-D3(BJ)": 1.26, "ωB97M-V": 1.13, "spread": "0.42 eV (38%)"}, "vibrations": "calculated and estimated", "log10_rate_per_molecule_per_second": {"r²SCAN+rVV10": [4.8, 6.9], "rev-vdW-DF2": [4.3, 6.7, 8.0], "optB88-vdW": [0.9, 4.2, 6.4], "HSE06-D3(BJ)": [0.2, 3.6, 5.9], "ωB97M-V": [0.3, 3.7, 6.0]}, "notes_on_the_results": {"doubts": ["A stretch of its way has no located saddle, and a higher one may lie there.", "Its top has no imaginary vibration among the atoms that were moved, so it's very flat, or needs more of the face to move.", "The layer is crowded, in that its weakest molecule gains 0.5 eV less than a lone one in r²SCAN+rVV10. Any one molecule's loss can relieve that, so a fast loss may only thin the layer."]}}, "loss_by_H₂O": {"equation": "C₆H₆N* + H₂O → aniline + OH*", "doubts": ["Some of these results are doubtful; see the notes after them."], "top_eV": {"r²SCAN+rVV10": -0.38, "rev-vdW-DF2": -0.27, "optB88-vdW": -0.34, "HSE06-D3(BJ)": -0.22, "ωB97M-V": -0.27, "spread": "0.16 eV (42%)"}, "reaction_energy_with_the_by_product_in_the_gas_eV": {"r²SCAN+rVV10": -0.2, "rev-vdW-DF2": -0.23, "optB88-vdW": -0.03, "HSE06-D3(BJ)": 0.04, "ωB97M-V": -0.04, "spread": "0.27 eV (135%)"}, "vibrations": "calculated", "notes_on_the_results": {"doubts": ["A stretch of its way has no located saddle, and a higher one may lie there.", "One of its bonds parts where no saddle was located, so its saddle is that of another stage.", "The layer is crowded, in that its weakest molecule gains 0.5 eV less than a lone one in r²SCAN+rVV10. Any one molecule's loss can relieve that, so a fast loss may only thin the layer."]}}, "notes_on_the_results": {"doubts": ["At 200 °C, with the inhibitor at 100 Pa and what it gives off at 0.1 Pa, this layer's free energy is about 1.2 eV a cell above that of the clean face, by r²SCAN+rVV10 and a lone molecule's thermal terms. So it would fill only with more of the inhibitor, or less of that gas."]}}}, "precursor_on_a_full_layer": {"Mo(110)": {"cell": "1.54 nm², with 140 atoms in the slab and its layer, 2×2 k-points and a cutoff of 510 eV", "not_searched": ["The products of scission of its In–C₅H₅ bond didn't keep their bonds as DFT relaxed them."], "whole_molecule": {"held_by": "no bond or hydrogen bond, going by distances", "shortest_distances_Å": {"its C to an inhibitor's H": 2.74}, "height_of_its_In_above_the_undisturbed_layer's_highest_heavy_atom_Å": 5.1, "bader_charge_of_the_bound_molecule_e": 0.02, "binding_energy_eV": {"r²SCAN+rVV10": -0.57, "rev-vdW-DF2": -0.49, "optB88-vdW": -0.63, "spread": "0.14 eV (25%)"}, "vibrations": "estimated", "desorption": {"log10_prefactor_per_second_at_250_C": 16.1, "log10_rate_constant_per_second": {"r²SCAN+rVV10": [10.7, 11.7, 12.4], "rev-vdW-DF2": [11.6, 12.5, 13.0], "optB88-vdW": [9.9, 11.1, 11.9], "spread": [1.4, 1.1]}}}, "fastest_reaction_by_r²SCAN+rVV10_at_250_C": {"equation": "[C₆H₅N]H* + InCp → [C₆H₅N]In* + CpH, where the inhibitor's group is in square brackets", "doubts": ["Some of these results are doubtful; see the notes after them."], "sort": "an attack at the inhibitor's own N–H", "lengths_at_its_top_Å": {"N–H, parting": 1.46, "H–C, forming": 1.34, "In–N, forming": 2.43}, "barrier_eV": {"r²SCAN+rVV10": 1.73, "rev-vdW-DF2": 1.71, "optB88-vdW": 1.71, "spread": "0.02 eV (1%)"}, "top_eV": {"r²SCAN+rVV10": 1.17, "rev-vdW-DF2": 1.21, "optB88-vdW": 1.08, "spread": "0.13 eV (11%)"}, "reaction_energy_with_the_by_product_in_the_gas_eV": {"r²SCAN+rVV10": 0.92, "rev-vdW-DF2": 0.87, "optB88-vdW": 0.84, "spread": "0.08 eV (9%)"}, "desorption_barrier_of_the_by_product_eV": {"r²SCAN+rVV10": 0.52, "rev-vdW-DF2": 0.45, "optB88-vdW": 0.58, "spread": "0.13 eV (25%)"}, "vibrations": "estimated", "log10_prefactor_per_second_at_250_C": 13.3, "notes_on_the_results": {"doubts": ["Its saddle wasn't followed down to the reactants and the products."]}}, "log10_rate_of_the_fastest_reaction_per_site_per_second": {"r²SCAN+rVV10": [-11.5, -9.1, -7.4], "rev-vdW-DF2": [-12.0, -9.5, -7.8], "optB88-vdW": [-10.5, -8.3, -6.8], "spread": [1.2, 1.0]}, "other_reactions": [{"equation": "InCp → C₅H₄In* + H*, by C–H scission", "doubts": ["Some of these results are doubtful; see the notes after them."], "r²SCAN+rVV10": {"top_eV": 1.64, "reaction_energy_eV": -0.06}, "notes_on_the_results": {"doubts": ["Its saddle wasn't followed down to the reactants and the products.", "The search moved inhibitors by up to 4.6 Å across the face, and the energies include that. No barrier to those moves was calculated, so the layer may block more than this shows."]}}]}, "HfO₂": {"note": "These take the layer as given, though r²SCAN+rVV10 doesn't show it to stay at 150 or 250 or 350 °C.", "cell": "1.19 nm², with 160 atoms in the slab and its layer, 1×1 k-points and a cutoff of 540 eV", "not_searched": ["The clean face's reaction InCp → In* + C₅H₅* wasn't searched here."], "whole_molecule": {"held_by": "no bond or hydrogen bond, going by distances", "shortest_distances_Å": {"its C to an inhibitor's H": 2.69}, "height_of_its_In_above_the_undisturbed_layer's_highest_heavy_atom_Å": 2.2, "bader_charge_of_the_bound_molecule_e": 0.01, "binding_energy_eV": {"r²SCAN+rVV10": -0.49, "rev-vdW-DF2": -0.41, "optB88-vdW": -0.57, "HSE06-D3(BJ)": -0.51, "ωB97M-V": -0.55, "spread": "0.16 eV (33%)"}, "vibrations": "estimated", "desorption": {"log10_prefactor_per_second_at_250_C": 16.1, "log10_rate_constant_per_second": {"r²SCAN+rVV10": [11.6, 12.5, 13.0], "rev-vdW-DF2": [12.5, "at once", "at once"], "optB88-vdW": [10.6, 11.7, 12.4], "HSE06-D3(BJ)": [11.4, 12.3, 12.9], "ωB97M-V": [10.8, 11.9, 12.5], "spread": [1.9, null, null]}}}, "fastest_reaction_by_r²SCAN+rVV10_at_250_C": {"equation": "O–H* + InCp → O–In* + CpH", "sort": "exchange of its C₅H₅ with the face's O–H", "lengths_at_its_top_Å": {"O–H, parting": 1.2, "H–C, forming": 1.46, "In–O, forming": 2.87}, "barrier_eV": {"r²SCAN+rVV10": 2.05, "rev-vdW-DF2": 2.09, "optB88-vdW": 2.01, "HSE06-D3(BJ)": 1.99, "ωB97M-V": 2.23, "spread": "0.24 eV (12%)"}, "top_eV": {"r²SCAN+rVV10": 1.56, "rev-vdW-DF2": 1.68, "optB88-vdW": 1.44, "HSE06-D3(BJ)": 1.48, "ωB97M-V": 1.68, "spread": "0.24 eV (15%)"}, "reaction_energy_with_the_by_product_in_the_gas_eV": {"r²SCAN+rVV10": 0.14, "rev-vdW-DF2": 0.08, "optB88-vdW": -0.05, "HSE06-D3(BJ)": -0.05, "ωB97M-V": 0.06, "spread": "0.19 eV (136%)"}, "desorption_barrier_of_the_by_product_eV": {"r²SCAN+rVV10": 0.31, "rev-vdW-DF2": 0.28, "optB88-vdW": 0.4, "HSE06-D3(BJ)": 0.36, "ωB97M-V": 0.35, "spread": "0.12 eV (39%)"}, "vibrations": "estimated", "log10_prefactor_per_second_at_250_C": 11.6}, "log10_rate_of_the_fastest_reaction_per_site_per_second": {"r²SCAN+rVV10": [-18.6, -15.1, -12.8], "rev-vdW-DF2": [-20.1, -16.3, -13.7], "optB88-vdW": [-17.1, -14.0, -11.8], "HSE06-D3(BJ)": [-17.7, -14.4, -12.2], "ωB97M-V": [-20.0, -16.2, -13.5], "spread": [3.0, 2.3, 1.9]}, "other_reactions": [{"equation": "[C₆H₅N]H* + InCp → [C₆H₅N]In* + CpH, where the inhibitor's group is in square brackets", "r²SCAN+rVV10": {"top_eV": 1.81, "reaction_energy_with_the_by_product_in_the_gas_eV": 1.25}}]}}, "precursor_on_a_layer_with_one_molecule_missing": {"Mo(110)": {"cell": "1.54 nm², with 127 atoms in the slab and its layer, 2×2 k-points and a cutoff of 510 eV", "not_searched": ["No further reaction was searched, since in the learned potential the precursor reacts freely with the face itself."], "whole_molecule": {"held_by": "bonding of its In to the face's Mo, bonding of its C to the face's Mo and bonding of its H to the face's Mo", "shortest_distances_Å": {"its In to the face's Mo": 2.73}, "height_of_its_In_above_the_undisturbed_layer's_highest_heavy_atom_Å": 0.0, "bader_charge_of_the_bound_molecule_e": -0.79, "binding_energy_eV": {"r²SCAN+rVV10": -1.9, "rev-vdW-DF2": -1.68, "optB88-vdW": -1.65, "spread": "0.25 eV (13%)"}, "vibrations": "estimated", "desorption": {"log10_prefactor_per_second_at_250_C": 17.0, "log10_rate_constant_per_second": {"r²SCAN+rVV10": [-5.0, -0.8, 2.1], "rev-vdW-DF2": [-2.4, 3.8], "optB88-vdW": [-2.0, 1.6, 4.1]}}}, "fastest_reaction_by_r²SCAN+rVV10_at_250_C": {"equation": "InCp → In* + C₅H₅*", "doubts": ["Some of these results are doubtful; see the notes after them."], "sort": "scission of its In–C₅H₅ bond", "lengths_at_its_top_Å": {"In–C, parting": 2.82}, "barrier_eV": {"r²SCAN+rVV10": 0.32, "rev-vdW-DF2": 0.47, "optB88-vdW": 0.56, "spread": "0.24 eV (75%)"}, "top_eV": {"r²SCAN+rVV10": -1.58, "rev-vdW-DF2": -1.21, "optB88-vdW": -1.09, "spread": "0.49 eV (31%)"}, "reaction_energy_eV": {"r²SCAN+rVV10": -2.17, "rev-vdW-DF2": -1.77, "optB88-vdW": -1.52, "spread": "0.65 eV (30%)"}, "vibrations": "estimated", "log10_prefactor_per_second_at_250_C": 12.3, "notes_on_the_results": {"doubts": ["By r²SCAN+rVV10 at 250 °C its product mostly falls back, so its rate rests on the assumed further step, and would be higher if that is quicker, as when its parts move apart on the metal or one of them desorbs."]}}, "log10_rate_of_the_fastest_reaction_per_site_per_second": {"r²SCAN+rVV10": [0.9, 0.5], "rev-vdW-DF2": [-0.7, -0.9, -1.1], "optB88-vdW": [-3.2, -2.9, -2.9]}}, "HfO₂": {"note": "These take the layer as given, though r²SCAN+rVV10 doesn't show it to stay at 150 or 250 or 350 °C.", "cell": "1.19 nm², with 149 atoms in the slab and its layer, 1×1 k-points and a cutoff of 540 eV", "not_searched": ["The clean face's reaction InCp → In* + C₅H₅* wasn't searched here."], "whole_molecule": {"held_by": "no bond or hydrogen bond, going by distances", "shortest_distances_Å": {"its In to an inhibitor's C": 3.21}, "height_of_its_In_above_the_undisturbed_layer's_highest_heavy_atom_Å": -1.8, "bader_charge_of_the_bound_molecule_e": 0.06, "binding_energy_eV": {"r²SCAN+rVV10": -0.66, "rev-vdW-DF2": -0.5, "optB88-vdW": -0.76, "HSE06-D3(BJ)": -0.76, "ωB97M-V": -0.86, "spread": "0.36 eV (55%)"}, "vibrations": "estimated", "desorption": {"log10_prefactor_per_second_at_250_C": 16.1, "log10_rate_constant_per_second": {"r²SCAN+rVV10": [9.6, 10.8, 11.7], "rev-vdW-DF2": [11.5, 12.4, 13.0], "optB88-vdW": [8.3, 9.8, 10.8], "HSE06-D3(BJ)": [8.4, 9.9, 10.9], "ωB97M-V": [7.2, 9.0, 10.1], "spread": [4.3, 3.4, 2.9]}}}, "fastest_reaction_by_r²SCAN+rVV10_at_250_C": {"equation": "O–H* + InCp → O–In* + CpH", "sort": "exchange of its C₅H₅ with the face's O–H", "lengths_at_its_top_Å": {"O–H, parting": 1.27, "H–C, forming": 1.42, "In–O, forming": 3.0}, "barrier_eV": {"r²SCAN+rVV10": 0.94, "rev-vdW-DF2": 0.88, "optB88-vdW": 0.88, "HSE06-D3(BJ)": 0.93, "ωB97M-V": 1.18, "spread": "0.30 eV (32%)"}, "top_eV": {"r²SCAN+rVV10": 0.28, "rev-vdW-DF2": 0.39, "optB88-vdW": 0.12, "HSE06-D3(BJ)": 0.17, "ωB97M-V": 0.32, "spread": "0.27 eV (96%)"}, "reaction_energy_with_the_by_product_in_the_gas_eV": {"r²SCAN+rVV10": -0.03, "rev-vdW-DF2": -0.02, "optB88-vdW": -0.16, "HSE06-D3(BJ)": -0.09, "ωB97M-V": -0.12, "spread": "0.14 eV"}, "desorption_barrier_of_the_by_product_eV": {"r²SCAN+rVV10": 0.6, "rev-vdW-DF2": 0.48, "optB88-vdW": 0.69, "HSE06-D3(BJ)": 0.64, "ωB97M-V": 0.69, "spread": "0.21 eV (35%)"}, "vibrations": "calculated and estimated", "log10_prefactor_per_second_at_250_C": 12.6}, "log10_rate_of_the_fastest_reaction_per_site_per_second": {"r²SCAN+rVV10": [-2.1, -1.6], "rev-vdW-DF2": [-3.5, -2.7, -2.2], "optB88-vdW": [-0.3, -0.1, 0.0], "HSE06-D3(BJ)": [-0.9, -0.6, -0.4], "ωB97M-V": [-2.7, -2.1, -1.6]}, "other_reactions": [{"equation": "[C₆H₅N]H* + InCp → [C₆H₅N]In* + CpH, where the inhibitor's group is in square brackets", "doubts": ["Some of these results are doubtful; see the notes after them."], "r²SCAN+rVV10": {"top_eV": 1.13, "reaction_energy_with_the_by_product_in_the_gas_eV": 0.76}, "notes_on_the_results": {"doubts": ["Other bonds changed too, or an inhibitor was pushed up, and the energies include that."]}}]}}, "comparison": {"about": "These are calculated steps on ideal slabs, and no forecast of whether or where a film grows, even where the methods agree. A rule that we built on such steps called 22 of 50 published cases of selective deposition rightly (44%), where always saying “no selectivity” gets 25. What follows comes from the same states as the rates above. The precursor's uptake is how often an empty site gains it for at least a second. Where the bound molecule stays that long, every collision is assumed to count, less any that a calculated saddle before that state turns back. Otherwise it's the collisions times the chance of its likeliest reaction that leaves its central atom there. It has a range where a product can fall back or carry that atom off, or where the whole molecule, if it ignored its neighbours, would fill most sites but leaves within a second, as the further step that uses that state up takes a second or no time. Where r²SCAN+rVV10 has a by-product leave within that second, its calculated exit is the further step, and gives no range. By our own criterion the inhibitor stays where a lone molecule takes the layer's form within 100 s at 100 Pa, and then can't return to the gas within a second. A form that loses an H to a metal, or an acidic one to a bare metallic nitride's N or a metal's adsorbed O (whose hop to the metal is assumed), stays instead unless it's over 0.2 eV uphill in free energy, with that H adsorbed or gone as H₂ at 0.1 Pa, and always where we lack the H's energy. The layer is then taken to be complete, unless heat removes one of its molecules, or takes one over the top of a scission on a metal (other than a β hydrogen's), within a second, which may only thin it, and the precursor then has no rate. Nor has it where a form that wouldn't last crosses such a top, or loses one of two fragments other than H, sooner than it returns to the gas. Otherwise, where no form stays the surface is taken to be clean, though a few molecules may still break there, and where only another form does, whose layer wasn't calculated, the precursor has no rate. A layer is full by our own cut-off on what a further molecule gains, and a missing molecule's site is as it was before the inhibitor came. Further bonds, cross-links and reactions of a molecule's leftover ligands are left out, and only a few sorts of loss were searched. A form that has given off a by-product is assumed not to return, though on a hydroxylated oxide it might, by taking a neighbouring OH's proton.", "the_inhibitor's_fate": {"Mo(110)": {"note": "These leave out its decomposition, which has no calculated rate.", "r²SCAN+rVV10": ["stays unless it decomposes", "stays unless it decomposes", "stays unless it decomposes"], "rev-vdW-DF2": ["stays unless it decomposes", "stays unless it decomposes", "stays unless it decomposes"], "optB88-vdW": ["stays unless it decomposes", "stays unless it decomposes", "stays unless it decomposes"]}, "HfO₂": {"r²SCAN+rVV10": ["thins or decomposes", "thins or decomposes", "thins or decomposes"], "rev-vdW-DF2": ["thins or decomposes", "thins or decomposes", "thins or decomposes"], "optB88-vdW": ["thins or decomposes", "thins or decomposes", "thins or decomposes"], "HSE06-D3(BJ)": ["thins or decomposes", "thins or decomposes", "thins or decomposes"], "ωB97M-V": ["reacts too slowly to stay", "thins or decomposes", "thins or decomposes"]}}, "log10_of_the_precursor's_uptake_on_Mo(110)_over_that_on_HfO₂": {"without the inhibitor": {"r²SCAN+rVV10": [2.4, 2.7, 2.9], "rev-vdW-DF2": [3.6, 3.7, 3.7], "optB88-vdW": ["0.7 to 1.9", "1.3 to 2.3", 2.6], "spread": [2.9, 2.4, 1.1]}}, "at_250_C": {"the inhibitor": "By r²SCAN+rVV10, on Mo(110) the inhibitor stays unless it decomposes, and on HfO₂ it thins or decomposes. On Mo(110) no rate is given for the layer's loss by heat. On HfO₂ heat removes a better-held molecule of the layer in very roughly 10^-5 s (C₆H₆N* + H* → aniline, +1.1 eV). What that leaves can differ from the calculated gap. On HfO₂ H₂O removes a better-held molecule of the layer in very roughly 10^-4 s (C₆H₆N* + H₂O → aniline + OH*, -0.2 eV). What that leaves can differ from the calculated gap.", "without the inhibitor": "By r²SCAN+rVV10, on Mo(110) the precursor binds by 2.7 eV and stays, and is assumed to be taken up at every collision, which is an upper limit, as any barrier on its way in is left out. On Mo(110) its bound state already has a bond far longer than in the gas, and so is partly reacted. On HfO₂ the precursor is taken up by reacting (O–H* + InCp → O–In* + CpH), at about 10^2 s⁻¹. Its calculated uptake is at least tenfold faster on Mo(110) by all 3 methods. It's over 1 s⁻¹ on both by all 3 methods."}}, "run_times": {"about": "Measured hours of all the calculations that this pair draws on, most of which other records share. A card is a GPU.", "programs": ["dft", "dft", "PET-MAD-S 1.6.0", "simple-dftd3 1.7"], "r²SCAN+rVV10": {"core_hours": 1418.2}, "rev-vdW-DF2": {"core_hours": 133.42}, "optB88-vdW": {"core_hours": 135.05}, "HSE06-D3(BJ)": {"core_hours": 160.97, "card_hours": 0.14}, "ωB97M-V": {"core_hours": 521.9, "card_hours": 0.3}, "searches, and other runs": {"core_hours": 601.72, "card_hours": 0.31}}}